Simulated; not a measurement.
{"formula": "Ag2Ga2Te3S", "space_group": "C2", "property": "band gap under pressure", "method": {"name": "r²SCAN+rVV10, from cells of slightly less and more volume with the shape and atoms relaxed, at 0 K", "program": "dft", "known_error": "In our tests of r²SCAN on nine mostly stiff crystals without moments, the gap's dE/d ln V was on average 1.0 eV from the measured one and its dE/dP 7 meV per GPa, though a soft crystal's error per GPa can be many times that."}, "notes": ["The slopes leave out spin–orbit coupling, which can change them.", "The remaining notes are on the crystal's structure and ground state.", "r²SCAN+rVV10 puts Cu's and Ag's filled d levels too high, so such a compound's gap is typically 0.6 to 1.1 eV too narrow, and can close.", "With spin–orbit coupling a gap in r²SCAN+rVV10 is usually too narrow, so it needn't be nearer the real one than the gap without."], "caution": "Some of these results are doubtful; see the notes after them.", "values": {"gap_slope_with_pressure_meV_per_GPa": null, "gap_slope_with_log_volume_eV": null, "least_direct_gap_slope_with_log_volume_eV": null, "hydrostatic_bulk_modulus_GPa": 47.5}, "structure": {"cell": {"a": 12.958, "b": 6.262, "c": 6.096, "beta": 116.7}, "sites": [["Ag", "4c", 0.1103, 0, 0.8224], ["Ga", "4c", 0.1204, 0.469, 0.3841], ["Te", "2a", 0, 0.7094, 0], ["Te", "4c", 0.2462, 0.2209, 0.2574], ["S", "2b", 0, 0.276, 0.5]], "relaxed_in": "r²SCAN+rVV10", "starting_structure": "a calculated one, made by putting other elements into a structure from the Materials Project or the Crystallography Open Database and relaxing it with the learned potential PET-OMat"}, "ground_state": {"method": "r²SCAN+rVV10", "program": "dft", "energy_above_hull_meV_per_atom": 20, "band_gap_eV": 0.94, "band_gap_with_spin_orbit_eV": 0.83, "magnetic_order": "none"}, "notes_on_the_results": {"notes": ["With 2% less and more volume (steps of 0.02 in ln V), and the shape and atoms relaxed, the pressure changes by +0.92 and −0.98 GPa, which is a bulk modulus of 47.5 GPa. Each 1% of volume changes a by 0.35%, b by 0.15% and c by 0.42%, and the angles too.", "The r²SCAN+rVV10 gap changes by +104 meV when squeezed and by −76 meV when stretched. Those make no single slope. The squeezed side alone gives a dE/d ln V of −5.20 eV and the stretched side −3.78, and neither counts as a result.", "The least direct gap changes by +104 meV when squeezed and by −76 meV when stretched. Those make no single slope. The squeezed side alone gives a dE/d ln V of −5.20 eV and the stretched side −3.78, and neither counts as a result."]}, "run_times": {"this_property": ["r²SCAN+rVV10 relaxation in a fixed cell, 9 runs (8 atoms, 180 k-points): from 19 s (4 steps) to 29 s (6 steps) on 16 vCPUs (AMD EPYC), summing to 3.5 min.", "r²SCAN+rVV10 single point with band energies (8 atoms, 48 k-points, bands at 49 k-points): 18 s on 4 vCPUs (AMD EPYC).", "r²SCAN+rVV10 single point with band energies, 2 runs (8 atoms, 120 k-points, bands at 49 k-points): 9 s each on 16 vCPUs (AMD EPYC).", "Together these used 62 vCPU-minutes."]}}